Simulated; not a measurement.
{"formula": "YBiF6", "space_group": "Fm-3m", "property": "effective masses", "method": {"name": "r²SCAN without spin–orbit coupling or phonons, as the bare bands' conductivity masses, averaged over each edge's carriers at 300 K", "program": "The DFT code and BoltzTraP2 26.3.1", "known_error": "Without spin–orbit coupling, masses in compounds of Tl, Pb, Bi, Po or At can be far off, and in our tests on two lead chalcogenides were about four times the measured ones or more."}, "notes": ["The distance to the next band is the least at one k-point, among the states within 0.1 eV of the edge.", "Spin–orbit coupling on its heavy atoms can change the masses markedly.", "The remaining notes are on the crystal's structure and ground state.", "Without spin–orbit coupling, the gap in r²SCAN of a compound of Pb, Bi or Po can be far wider than the real one, as it is in PbTe and Bi₂Te₃.", "With spin–orbit coupling a gap in r²SCAN is usually too narrow, so it needn't be nearer the real one than the gap without."], "values": {"electron_mass_mₑ": 1.2, "electron_density_of_states_mass_mₑ": 2.8, "effective_density_of_conduction_states_at_300_K_per_cm3": 1.2e+20, "conduction_bottom_at": "L", "distance_to_the_next_conduction_band_eV": 0.42, "hole_mass_mₑ": 0.91, "hole_density_of_states_mass_mₑ": 2.2, "effective_density_of_valence_states_at_300_K_per_cm3": 8e+19, "valence_top_at": "L", "distance_to_the_next_valence_band_eV": 1.73}, "structure": {"cell": {"a": 8.882}, "sites": [["Y", "4a", 0, 0, 0], ["Bi", "4b", 0.5, 0.5, 0.5], ["F", "24e", 0.245, 0, 0]], "relaxed_in": "r²SCAN", "starting_structure": "a calculated one from the Alexandria database"}, "ground_state": {"method": "r²SCAN", "program": "dft", "energy_above_hull_meV_per_atom": 117, "magnetic_order": "none"}, "notes_on_the_results": {"notes": ["The remaining notes are on the crystal's structure and ground state.", "The crystal's relaxation began in space group R-3 with 8 atoms in the primitive cell, and ended within 0.03 Å of the higher symmetry of space group Fm-3m."]}, "run_times": {"this_property": ["r²SCAN single point with band energies (8 atoms, 4×4×4 k-mesh, bands at 60 k-points): 8 s on 4 vCPUs (AMD EPYC).", "r²SCAN single point with band energies, 4 runs (8 atoms, 4×4×4 k-mesh): from 7 s (bands at 266 k-points) to 12 s (bands at 320 k-points) on 16 vCPUs (AMD EPYC), summing to 36 s.", "BoltzTraP2, band interpolation and Boltzmann transport (8 atoms, 4 bands, 577 irreducible k-points): 7 s on 4 vCPUs (Intel Xeon).", "Together these used 11 vCPU-minutes."]}}